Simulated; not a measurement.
{"formula": "Ho2Cu2In", "space_group": "P4/mbm", "property": "surface energy and work function", "of": {"face": "(1 1 0)", "terminations": ["Ho, with 2 In at 0.82 Å beneath it as cut", "Cu, with Ho2Cu2 at 1.27 Å beneath it as cut"]}, "method": {"name": "r²SCAN on a slab", "program": "our DFT code", "known_error": "In our r²SCAN tests, work functions were 0.2 eV too low on average and up to 0.7 (37 faces of 16 crystals), and five elements' mean surface energies within 21% of measurement; compounds' are untested."}, "notes": ["The surface stress is rough: in our test on one face of a metal, it went from 0.8 to 1.9 N/m with the mesh and the thickness.", "The cut breaks 15.4 Ho–Cu (2.86 to 2.88 Å), 10.3 Cu–In (2.97 Å), 10.3 Ho–In (3.32 Å) and 2.6 Ho–Ho (3.63 Å) bonds per nm², for the two new faces together.", "The slab's two sides differ, so its energy and stress are their means, and any pair of numbers is in the order of the terminations.", "The slab is bare and stoichiometric. A learned potential (PET-OMat) chose its cut and starting positions, from which r²SCAN relaxed it, with its middle held. A reconstruction may have been missed, and no other thickness was tried.", "The remaining notes are on the crystal's structure and ground state.", "Ho is calculated as trivalent, with its 4f electrons held in the core, so their moment and levels are left out. Its PAW file is pslibrary's, regenerated with an added f projector that was set by agreement with VASP."], "values": {"mean_surface_energy_J_per_m2": 1.39, "work_function_eV": [3.62, 4.17], "mean_tensile_surface_stress_averaged_over_directions_N_per_m": 1.0, "outer_atoms_move_out_from_slab_middle_A": [{"Ho": -0.2}, {"Cu": -0.13}]}, "structure": {"cell": {"a": 7.451, "c": 3.692}, "sites": [["Ho", "4g", 0.1721, 0.6721, 0], ["Cu", "4h", 0.3799, 0.8799, 0.5], ["In", "2b", 0, 0, 0.5]], "relaxed_in": "r²SCAN", "starting_structure": "a calculated one from the Open Quantum Materials Database", "slab": {"atoms": 30, "thickness_A": 15.8, "surface_cell": {"a": 3.69, "b": 10.54, "gamma": 90.0}}}, "ground_state": {"method": "r²SCAN", "program": "our DFT code", "energy_above_hull_meV_per_atom": 0, "magnetic_order_without_4f_moments": "none"}, "notes_on_the_results": {"notes": ["Another cut of this face gives 1.41 J/m², as the mean of its two sides.", "Another cut of this face gives 1.41 J/m²."]}, "run_times": {"this_property": ["The learned potential PET-OMat, first guess at the structure, which DFT may not use (10 atoms): 8 s on 4 vCPUs (Intel Xeon).", "The learned potential PET-OMat, screening and relaxations of candidate slabs, 3 runs (at most 112 atoms): from 41 s (1 face) to 3.7 min (10 faces) on 16 vCPUs (AMD EPYC), summing to 5.0 min.", "Our DFT code, r²SCAN relaxation in a fixed cell, 5 runs (cell with vacuum): from 37 s (20 atoms, 50 k-points, 5 steps) to 4.0 min (60 atoms, 20 k-points, 5 steps) on 16 vCPUs (AMD EPYC), summing to 8.2 min.", "Our DFT code, r²SCAN single point, 9 runs: from 19 s (10 atoms, 1,080 k-points) to 7.3 min (60 atoms, 45 k-points, cell with vacuum) on 16 vCPUs (AMD EPYC), summing to 14 min.", "Together these used 7.3 vCPU-hours.", "These runs were for 5 cuts of its faces together."]}}